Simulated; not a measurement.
{"formula": "La2Rh5Ga4", "space_group": "Fmmm", "property": "relaxed structure and formation energy", "method": {"name": "r²SCAN", "program": "dft", "known_error": "On alloys and other crystals with few anions or none in our tests, it missed measured formation enthalpies by 0.05 eV per atom and volumes by 1.5% on average. Its competing phases and elements may have used any of our builds. Put on one zero, their energies agreed within 0.13 meV per atom in nine of ten, but about one magnetic run in fifty ended in another state."}, "notes": ["A learned potential took the relaxation's first steps, and DFT finished it. No distortion of lower symmetry was looked for, except any that an order of spins or orbitals brings, so the crystal may be unstable against one.", "The hull is built from a list of measured and predicted phases of these elements, in the same method. Most of those were relaxed by a learned potential and then loosely by DFT, which in a few left the potential's cell as it was.", "In our tests the cohesive energies of 22 transition metals missed by 0.4 eV per atom on average, and a compound carries its elements' errors in proportion.", "The states at the Fermi level are averaged over about 0.1 eV.", "A label such as Rh1 counts that element's sites, in the structure's order.", "The formation energy is relative to double hcp La, fcc Rh and α-Ga.", "Our list of phases has no other structure of this formula, so none was compared."], "values": {"formation_energy_eV_per_atom": -0.85, "energy_above_hull_meV_per_atom": 35, "cohesive_energy_eV_per_atom": 5.07, "band_gap_eV": 0.0, "states_at_fermi_level_per_eV_per_atom": 0.41, "unenhanced_sommerfeld_coefficient_mJ_per_K2_per_mol_of_atoms": 0.96, "density_g_per_cm3": 8.7, "volume_Å3_per_atom": 18.58, "magnetic_order": "none", "dimensions_of_bonding": 3, "is_polar": false, "nearest_neighbours_Å": {"Rh–Ga": 2.44, "La–Ga": 3.27}, "neighbours": {"La": "8 Ga (4 at 3.27, 2 at 3.31 and 2 at 3.87 Å), 10 Rh (4 at 3.35, 4 at 3.37 and 2 at 3.43 Å) and 1 La at 3.70 Å", "Rh1": "4 Ga at 2.44 Å, 4 Rh at 2.82 Å and 4 La at 3.43 Å [icosahedron]", "Rh2": "4 Ga at 2.54 Å, 4 Rh (2 at 2.82 and 2 at 2.89 Å) and 4 La at 3.37 Å", "Rh3": "4 Ga at 2.44 Å, 2 Rh at 2.89 Å and 4 La at 3.35 Å", "Ga": "5 Rh (3 at 2.44 and 2 at 2.54 Å), 3 Ga (1 at 3.07 and 2 at 3.39 Å) and 4 La (2 at 3.27, 1 at 3.31 and 1 at 3.87 Å) [1 more Ga at 3.79 Å]"}, "lowest_mixture_of_other_formulas": [{"formula": "LaRh3Ga2", "space_group": "P6/mmm", "share_of_atoms": 0.545, "formation_energy_eV_per_atom": -0.872, "structure_is_from": "the Materials Project"}, {"formula": "LaRh2Ga2", "space_group": "I4/mmm", "share_of_atoms": 0.455, "formation_energy_eV_per_atom": -0.9, "structure_is_from": "OQMD"}], "energy_above_that_mixture_meV_per_atom": 35}, "structure": {"cell": {"a": 5.783, "b": 9.692, "c": 14.59}, "sites": [["La", "8i", 0, 0, 0.3732], ["Rh", "4a", 0, 0, 0], ["Rh", "8e", 0.25, 0.25, 0], ["Rh", "8f", 0.25, 0.25, 0.25], ["Ga", "16m", 0, 0.1585, 0.1298]], "relaxed_in": "r²SCAN", "before_relaxation": {"source": "a calculated one from the Alexandria database", "space_group": "Fmmm", "cell": {"a": 5.807, "b": 9.684, "c": 14.847}, "sites": [["La", "8i", 0, 0, 0.374], ["Rh", "4a", 0, 0, 0], ["Rh", "8e", 0.25, 0.25, 0], ["Rh", "8f", 0.25, 0.25, 0.25], ["Ga", "16m", 0, 0.1585, 0.1299]]}}, "notes_on_the_results": {"notes": ["The relaxed crystal is itself among the listed phases, one from Alexandria.", "No lower state came from starting with parallel spins."]}, "run_times": {"relaxation_and_ground_state": ["The learned potential PET-MAD, first guess at the structure, which DFT may not use (11 atoms): 15 s on 4 vCPUs (AMD EPYC).", "r²SCAN single point, 5 runs (11 atoms): from 12 s (189 k-points, light settings) to 29 s (448 k-points) on 4 vCPUs (AMD EPYC), summing to 1.7 min.", "r²SCAN relaxation (11 atoms, 192 k-points, 5 steps): 12 s on 16 vCPUs (AMD EPYC).", "r²SCAN single point with band energies (11 atoms, 245 k-points, bands at 198 k-points): 14 s on 16 vCPUs (AMD EPYC).", "Together these used 15 vCPU-minutes."]}}